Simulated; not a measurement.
{"formula": "Y3Cu3Al", "space_group": "C2/m", "property": "magnetic ground state among collinear orders", "method": {"name": "r²SCAN", "program": "dft", "known_error": "On metals with no moment on V to Ni or in an f shell in our tests, it told rightly whether a magnet has a net moment or is an antiferromagnet in 4 of 7, gave moments to 7 of 18 that have no magnetic order, and made weak magnets' moments several times too large. Its competing phases and elements may have used any of our builds. Put on one zero, their energies agreed within 0.13 meV per atom in nine of ten, but about one magnetic run in fifty ended in another state."}, "notes": ["The moments are spins alone, and a site's is that within a sphere whose radius is about 0.4 of its atom's shortest bond.", "A label such as Y1 counts that element's sites, in the structure's order."], "caution": "Some of these results are doubtful; see the notes after them.", "structure": {"cell": {"a": 10.726, "b": 4.099, "c": 14.12, "beta": 109.77}, "sites": [["Y", "4i", 0.0195, 0, 0.3801], ["Y", "4i", 0.1086, 0, 0.9213], ["Y", "4i", 0.2407, 0, 0.2305], ["Cu", "4i", 0.3753, 0, 0.457], ["Cu", "4i", 0.4015, 0, 0.9223], ["Cu", "4i", 0.4552, 0, 0.7628], ["Al", "4i", 0.2559, 0, 0.5857]], "relaxed_in": "r²SCAN", "starting_structure": "a calculated one from the Alexandria database"}, "values": {"magnetic_order": "antiferromagnetic", "kind_of_order_is_decided_in_this_method": true, "net_moment_μB_per_formula_unit": 0.0, "site_moments_μB": {"Y1": [0.02, -0.02], "Y2": [0.12, -0.12], "Y3": [0.12, -0.12], "Cu1": [0.01, -0.01], "Cu2": [0.03, -0.03], "Cu3": [0.01, -0.01], "Al": [0.01, -0.01]}, "list_of_orders": [{"order": "the ground state's order (spins opposed in all of the Y2–Y3 pairs at 3.65 Å and none of the Y2–Y2 pairs at 3.72 Å)", "energy_meV_per_magnetic_atom": -4.3}, {"order": "an opposed order", "energy_meV_per_magnetic_atom": -3.2}, {"order": "parallel spins", "energy_meV_per_magnetic_atom": 0}, {"order": "spins opposed in all of the Y1–Y1 pairs at 3.55 Å and none of the Y1–Y3 pairs at 3.65 Å", "energy_meV_per_magnetic_atom": 3.6}]}, "ground_state": {"method": "r²SCAN", "program": "dft", "energy_above_hull_meV_per_atom": 49}, "notes_on_the_results": {"notes": ["By their coarse meshes of k-points, the list's energies can be several meV off.", "Spins are opposed in all of the Y2–Y3 pairs at 3.63 Å and in none at 3.71 Å. Each spin is spread over several atoms or lies between them. The spin density's absolute value adds up to 1.15 μB per formula unit, and the moments within atomic spheres, without their signs, to 0.31. The state that counts as parallel spins has a net moment of 0.97 μB per formula unit. DFT often gives a metal weak moments that the real one lacks, so this one's may not be real.", "This is the lowest state found from 19 collinear starts. The list's distances and energies, per magnetic atom, are from rougher runs with fewer k-points, on the structure relaxed from parallel spins. With the two compared states relaxed and with the full k-points, this state lies 4.1 meV per magnetic atom below parallel spins. Most of the moment lies outside the spheres of the atoms that count as magnetic, so these energies aren't couplings between those atoms' spins. The list leaves out the starts that lost their opposed spins, or that were compared only on other k-points, and some higher states. On the structure relaxed from parallel spins, this order lies 3.4 meV per magnetic atom below them with the full k-points, and 2.8 below them with a finer mesh. The atoms that count as magnetic here are 2/3 of the Y."]}}